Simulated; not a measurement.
{"formula": "Y3NS3", "space_group": "P2_1/c", "property": "refractive index and optical absorption", "method": {"name": "r²SCAN by independent particles, moved to HSE06's gap, without excitons, local fields, phonons or spin–orbit coupling", "program": "dft", "known_error": "In our tests on 54 crystals with direct gaps over 1.2 eV, it missed the refractive index measured below the gap by 3% on average, while Abbe numbers were about a quarter too high, and absorption near the edge was often only half the measured."}, "notes": ["The onsets share the error of HSE06's gap. In our tests on 150 semiconductors to which it gave 1 to 4 eV, HSE06 missed the measured gap by 0.3 eV on average, and was up to about 1 eV too narrow in ionic ones.", "The remaining notes are on the crystal's structure and ground state.", "The gap in r²SCAN is typically 20 to 30% too narrow, by our tests."], "caution": "The crystal's structure or ground state is in some doubt; see the notes after the results.", "structure": {"cell": {"a": 7.379, "b": 11.22, "c": 7.841, "beta": 106.14}, "sites": [["Y", "4e", 0.1247, 0.0404, 0.3558], ["Y", "4e", 0.2673, 0.7205, 0.1403], ["Y", "4e", 0.3295, 0.0971, 0.8164], ["N", "4e", 0.1773, 0.5354, 0.128], ["S", "4e", 0.0022, 0.7267, 0.8048], ["S", "4e", 0.296, 0.5278, 0.5964], ["S", "4e", 0.4536, 0.1996, 0.5359]], "relaxed_in": "r²SCAN", "starting_structure": "a guess, made by putting other elements into another crystal's structure, and relaxing or resizing it with learned potentials"}, "values": {"refractive_index_at_long_wavelengths": 2.38, "electronic_permittivity": 5.67, "refractive_index_at_589_nm": 2.51, "refractive_index_at_589_nm_by_polarisation": {"along b": 2.48, "at 46° from a": 2.51, "at 30° from c": 2.53}, "birefringence_at_long_wavelengths": 0.034, "birefringence_at_589_nm": 0.043, "abbe_number": 14, "onset_of_direct_absorption_at_1_per_μm_eV": 3.38, "onset_above_band_gap_eV": 0.18, "onset_of_direct_absorption_at_10_per_μm_eV": 3.71, "direct_absorption_at_589_nm_per_μm": 0, "efficiency_of_an_ideal_solar_cell_0.5_μm_thick_by_direct_absorption_percent": 1.7}, "ground_state": {"method": "r²SCAN", "program": "dft", "energy_above_hull_meV_per_atom": 42, "magnetic_order": "none"}, "notes_on_the_results": {"notes": ["Every transition is moved up by 0.61 eV, which makes the least direct gap 3.26 eV, as in HSE06. The band gap in HSE06 is 3.20 eV, and without phonons nothing is absorbed between the two.", "The transition across r²SCAN's least direct gap, at Γ, is forbidden or nearly so: its Kane energy 2|p|²/m is under 0.01 eV. The first transition at that point whose mean Kane energy is 1 eV or more lies 0.43 eV higher.", "Some polarisation reaches 1 per μm at 3.36 eV, and at 3.50 eV all of them do, a spread of 0.14 eV. The first polarisation lies along b and the last at 13° from c, 90° apart.", "Up to 10 eV, the mean ε₂, smoothed by 0.1 eV, has a peak of 8.4 at 5.9 eV.", "The remaining notes are on the crystal's structure and ground state.", "Another structure of this formula, one built by analogy with a form of Dy₃NS₃, in space group Pnma, lies 34 meV per atom below the crystal."]}, "run_times": {"this_property": ["HSE06 single point with band energies (28 atoms, 20 k-points, bands at 8 k-points): 38 s on 32 vCPUs (AMD EPYC).", "r²SCAN single point with independent-particle optics (28 atoms, 36 k-points, 18-point k-mesh for the optics, 289 bands, k·p interpolation between the k-points): 58 s on 16 vCPUs (AMD EPYC).", "r²SCAN single point with independent-particle optics (28 atoms, 36 k-points, 1 k-point for the optics, 113 empty bands): 23 s on 16 vCPUs (AMD EPYC).", "Together these used 42 vCPU-minutes."]}}